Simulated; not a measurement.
{"fragment": "Rh(hfac)(CO)2", "formula": "RhC7HO4F6", "covered_by": "Zn*, 25 in the cell, or 15.9 a nm²", "abbreviations": {"hfac": "hexafluoroacetylacetonate, C5HO2F6"}, "face": "Rh(111)", "about": "Part of a network of reactions for the thermal atomic layer deposition of Rh on itself. The slab was cut from the crystal at rev-vdW-DF2's lattice (a = 3.811 Å), and is 6.6 Å thick, with its lowest 50% of atoms held. In rev-vdW-DF2's tests of this slab with Cl, CO and an adatom, a finer k-mesh than the energies' moved an energy of adsorption by up to 0.01 eV (0.6%), a wider cell (where the site was the same) by 0.04 eV (2.1%), and more held layers by 0.06 eV (3.0%), where the percentages are of those energies' mean size. The clean slab has no moment in rev-vdW-DF2, but r²SCAN+rVV10 has a magnetic state that is 3 meV an atom lower, which isn't used.", "method": "Plane-wave PAW DFT in our DFT code. rev-vdW-DF2 made the structures and vibrations, from starts that learned potentials proposed, and r²SCAN+rVV10, optB88-vdW and RPBE are single points on those structures. optB88-vdW is close kin to rev-vdW-DF2, so their agreement shows little. RPBE has no dispersion, so it binds large fragments too weakly, to the slab and to each other. A star marks what is adsorbed. Energies are electronic, with no zero-point energy unless they say so. PET-MAD ran with D3 dispersion. The slab is Rh100, with its lowest 50 atoms held, in a cell of 1.57 nm² by 27.5 Å, with a dipole correction. Its k-mesh is 2×2 shifted for structures and 3×3 for energies, which are extrapolated from a Gaussian smearing of 0.2 eV. Each energy had a search for lower electronic states. rev-vdW-DF2's also tested for a magnet, and the other methods have spin only where it found one. In a bond or a structure the slab's atoms are marked (s) and the layer's (l), and z is from the slab's highest atom under the layer alone. Atoms count as bonded within 1.22 times the sum of their covalent radii plus 0.1 Å, and hollows of different stacking aren't told apart. Wavenumbers are with the slab held still, so by the reduced mass the stretch of a bond to one of its atoms is too low, by up to about half where that atom is much the lighter. The layer is held still too, so the stretch of a heavy atom's bond to one of its light atoms can be several times too low. The layer serves as the surface. Its atoms stay near their places in the lowest arrangement found in which all touch the slab, and none of the slab's moves by over about 1.8 Å. Each energy is taken against that layer alone. Whatever the equation names is added to the whole layer. Whether such a layer would form, or last at a process's temperature, isn't tested here.", "the_layer_alone_in_rev-vdW-DF2": {"copies_by_their_bonds": {"Zn to 3 Rh": 25}, "contacts_of_bonding_length_between_copies": {"Zn–Zn": 75}}, "known_errors": ["Against 9 binding energies of H, O and small molecules on Ru, Rh and Ir, derived from measurements, the mean absolute error was 0.33 eV (29% of the mean size) in rev-vdW-DF2, 0.49 (43%) in r²SCAN+rVV10, 0.33 (29%) in optB88-vdW and 0.29 (25%) in RPBE. In rev-vdW-DF2, all of them were too strong. RPBE's error is mostly that of NH₃ and two alkanes, which it binds too weakly or not at all. In rev-vdW-DF2, 7 differences between them of over 0.2 eV (0.61 on average) were 25% off, and 100% had the right sign. So rev-vdW-DF2 missed our pass mark (0.2 eV and 25%, with differences under 50% off and 85% right in sign). Trends between faces are barely tested. No measured case had a halogen, a precursor or a large ligand, or was on Mo or a compound.", "In all 26 whole reactions that were checked against tabulated enthalpies (of metal halides, carbonyls and RuO₄), all four methods put the way from the gaseous precursor to the film too far uphill, by a mean 1.6 to 1.9 eV a molecule (47% to 57% of the mean size). Their spread doesn't show this error, and how it's shared among the steps is unknown.", "That check is of clean faces. Among spectators only two values were checked, water's binding among O on Ru and CO's barrier to burning among O on Rh (with 0.44 of a layer, against the measured 0.5), and the mean absolute error was 0.18 eV (20% of the mean size) in rev-vdW-DF2, 0.33 (37%) in r²SCAN+rVV10, 0.18 (21%) in optB88-vdW and 0.27 (30%) in RPBE. These are too few for a pass.", "A lower arrangement may exist. A fragment that is no step's reactant has seldom had such a start.", "Of 161 random states and tops on covered faces, a search twice as long from another seed found one lower by over 0.1 eV for 29 (18%), by 1.12 eV at most, and only a higher one for 25. It found one for 1 of the 2 that had none.", "In 14 random cases with no spin in the narrower cells, VASP's r²SCAN+rVV10 gave the saddles' heights over their two ends within 0.008 eV of this program's on average (1.0% of their mean size), and 0.04 eV at worst."], "search": "The learned potential PET-MAD relaxed 112 starts, and then 96 changes to the lowest. The starts brought the free molecule down onto the layer, and as that could bond its centre to the surface, 72 more were docked. Another learned potential relaxed the lowest again, with more starts. DFT relaxed 4 of the proposed structures.", "reaction": "Rh(hfac)(CO)2(g) → Rh(hfac)(CO)2*", "its_energy_eV": {"covered": {"rev-vdW-DF2": -0.95, "r²SCAN+rVV10": -1.57, "optB88-vdW": -1.19, "RPBE": 1.28, "range": "2.85 eV, 228% of their mean size (0.62 eV without RPBE)", "signs": "differ, but only by RPBE's"}, "clean": {"rev-vdW-DF2": -3.38, "r²SCAN+rVV10": -4.25, "optB88-vdW": -3.41, "RPBE": -0.41}}, "rise_from_the_clean_face_eV": {"rev-vdW-DF2": 2.43, "r²SCAN+rVV10": 2.69, "optB88-vdW": 2.22, "RPBE": 1.69, "range": "1.00 eV, 44% of their mean size (0.47 eV without RPBE)", "signs": "agree"}, "in_rev-vdW-DF2": {"bonded": "Rh to 1 Zn; O to 1 Zn (×2); C to 1 Zn", "bonded_on_the_clean_face": "Rh to 3 Rh; C to 1 Rh (×5); O to 1 Rh", "bonds_to_the_slab_Å": {"Rh1–Zn(l)": [2.76], "O6–Zn(l)": [2.03], "C7–Zn(l)": [2.2], "O11–Zn(l)": [2.09]}, "own_bonds_Å": {"Rh1–C2": 1.86, "C2–O3": 1.15, "Rh1–C4": 1.86, "C4–O5": 1.15, "Rh1–O6": 2.08, "O6–C7": 1.42, "C7–C8": 1.46, "C8–C10": 1.35, "Rh1–O11": 2.09, "C10–O11": 1.36, "C10–C12": 1.51, "C12–F13": 1.35, "C12–F14": 1.36, "C12–F15": 1.37, "C7–C16": 1.52, "C16–F17": 1.37, "C16–F18": 1.36, "C16–F19": 1.36}, "bader_charge_e": -1.22, "bader_charges_e": {"Rh1": 0.65, "C2": 1.0, "O3": -1.1, "C4": 1.0, "O5": -1.1, "O6": -1.07, "C7": 0.32, "C8": -0.03, "C10": 0.52, "O11": -1.11, "C12": 1.72, "F13": -0.63, "F14": -0.62, "F15": -0.65, "C16": 1.68, "F17": -0.65, "F18": -0.62, "F19": -0.64}, "work_function_eV": {"the_layer_alone": 4.65, "with_it": 4.97}, "wavenumbers_cm-1": "21 33 39 44 53 56 62 67 68 81 90 103 112 129 141 194 206 243 276 299 321 350 372 390 427 446 456 472 480 482 485 506 521 558 566 575 620 639 668 719 765 839 847 957 1015 1031 1048 1074 1100 1162 1171 1251 1308 1589 1998 2046 3105", "structure_Å": "Rh1 0.00 0.00 4.74; C2 1.61 0.70 5.36; O3 2.57 1.14 5.81; C4 -0.91 1.50 5.34; O5 -1.46 2.42 5.77; O6 0.88 -1.76 4.05; C7 0.35 -3.04 4.31; C8 -0.95 -3.11 4.96; H9 -1.17 -4.00 5.56; C10 -1.88 -2.12 4.92; O11 -1.74 -1.00 4.16; C12 -3.11 -2.12 5.78; F13 -3.29 -3.30 6.42; F14 -3.03 -1.14 6.73; F15 -4.24 -1.87 5.07; C16 1.36 -3.81 5.16; F17 2.63 -3.77 4.64; F18 1.46 -3.31 6.42; F19 1.02 -5.12 5.28; Zn(l) 0.01 1.04 2.18; Zn(l) 1.43 -1.35 2.14; Zn(l) 0.03 -3.80 2.27; Zn(l) -1.44 -1.33 2.11"}, "run_times": ["a search for a fragment's layers with the learned potential PET-MAD (133 atoms): 1,267 s on 16 vCPUs (AMD EPYC).", "anneals by molecular dynamics, and relaxations with a learned potential, and not DFT (125 atoms): 46 s on one shared H100.", "relaxations with a learned potential, and not DFT, 2 runs (125 to 144 atoms): 1 to 47 s each on one shared H100.", "rev-vdW-DF2 relaxation of a slab in our DFT code, 6 runs (125 to 144 atoms): 81 to 2,853 s each on 16 vCPUs (AMD EPYC, Intel Xeon).", "rev-vdW-DF2 single point on a slab in our DFT code, with a search for lower electronic states, 2 runs (125 atoms): 76 to 1,371 s each on 16 vCPUs (AMD EPYC, Intel Xeon).", "a search for a fragment's poses with the learned potential PET-MAD (144 atoms): 2,638 s on 16 vCPUs (Intel Xeon).", "a run of our DFT code that needed more memory, 3 runs (125 to 144 atoms): 285 to 767 s each on 16 vCPUs (AMD EPYC, Intel Xeon).", "rev-vdW-DF2 single point on a slab in our DFT code, with a search for lower electronic states, 3 runs (125 to 144 atoms): 651 to 743 s each on 32 vCPUs (AMD EPYC).", "r²SCAN+rVV10 single point on a slab in our DFT code, with a search for lower electronic states, 2 runs (125 to 144 atoms): 414 to 971 s each on 16 vCPUs (AMD EPYC, Intel Xeon).", "optB88-vdW single point on a slab in our DFT code, with a search for lower electronic states, 2 runs (125 to 144 atoms): 171 to 265 s each on 16 vCPUs (Intel Xeon).", "RPBE single point on a slab in our DFT code, with a search for lower electronic states, 2 runs (125 to 144 atoms): 95 to 295 s each on 16 vCPUs (AMD EPYC, Intel Xeon).", "rev-vdW-DF2 force constants of an adsorbate by finite differences in our DFT code, 4 runs (144 atoms): 1,085 to 4,540 s each on 16 vCPUs (AMD EPYC, Intel Xeon)."]}